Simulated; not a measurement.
{"material": "TaPt₂ on diamond(111)", "family": "contacts to diamond", "design": {"semiconductor": "diamond", "face": "(111)", "contact": "TaPt2", "termination": null}, "name": "TaPt₂ on diamond(111)", "semiconductor": "diamond", "semiconductor_face": "(111)", "contact": "TaPt2", "contact_structure": "relaxed from COD 1523693", "contact_space_group": "Cmcm", "spin": "none, so any magnetic order is left out", "terminating_element": null, "segregated_element": null, "method": "Periodic cells of alternating semiconductor and contact, each with two interfaces and its own orientation of the contact, which takes the strain. The learned potential PET-MAD chose each cell's endings and arrangement. Our DFT code then relaxed all but the semiconductor's middle in r²SCAN (PAW, 480 eV). A barrier joins r²SCAN's Fermi level to the bulk's HSE06 band edges through the electrostatic potential in that middle, with spin–orbit coupling in the valence edge. It and the interface energy are means of the cell's two interfaces. The interface energy is against the bulk semiconductor and the strained contact, whose strain energy is the learned potential's, at the chemical potentials given, which are in the middle of any range that is left free, and against the pure element for any added atoms. That with no reservoir has each cell at the potentials that favour it least, of those that the two crystals allow. A relaxation has settled once its forces are under 0.12 eV/Å and the next step promises under 0.03 eV, or once they are under 0.35 eV/Å and two steps have gained under 0.03 eV.", "check_against_measurements": {"summary": "This method failed its comparison with measurements on such contacts. Against published hole barriers of 38 contacts on bare or terminated diamond, it was 0.62 eV off (root mean square), and 0.31 eV too high on average. The difference between two contacts or terminations was 0.66 eV off, which ties with the 0.67 eV of predicting none. Compounds and interface energies are unchecked. That comparison came before terminated faces were made to keep their order, and a rerun of most of those cases was no better. The calculated gap is 5.30 eV, against a measured 5.47 (as quoted by Baumann and Nemanich, Journal of Applied Physics 83, 2072, 1998). So these values are this method's, and aren't known to be a real contact's.", "properties": {}}, "notes": ["with one cell, the barrier is that of the arrangement found, and another search could give a different one", "every interface is clean and at 0 K; the search lets the outer 3 to 4 Å of each crystal mix, which for a reactive metal can take up most or all of the contact, as that may be only 11 Å thick", "the search is short and can miss the lowest arrangement, and the barriers have no image lowering or band bending", "the k-mesh is shifted to leave out the zone's centre, so states at a band's very edge aren't sampled; a negative barrier means that the Fermi level lies in the band, and its size is rough", "VASP supplied the band edges' small steps from the k-mesh to the true extrema, and the spin–orbit shift"], "electron_barrier_eV": 4.15, "hole_barrier_eV": 1.14, "hse06_band_gap_eV": 5.3, "interface_energy_J_per_m2": 3.5, "interface_energy_with_no_reservoir_J_per_m2": 3.5, "values_are": "means over the cells", "cells_without_a_result": 0, "barrier_standard_error_eV": 0.14, "barrier_standard_error_is": "from the 0.14 eV by which such a contact's cells usually scatter", "chemical_potentials_against_the_elements_eV": {"C": 0.0, "Ta": -1.23, "Pt": -0.61}, "cells": [{"contact_face": "(001)", "contact_strains_percent": [4.7, 3.4], "area_angstrom2": 22.0, "formula": "C80Pt12Ta6", "electron_barrier_eV": 4.15, "hole_barrier_eV": 1.14, "interface_energy_J_per_m2": 3.5, "k_mesh": [6, 6, 1], "largest_force_eV_per_angstrom": 0.249, "relaxation_settled": true, "thickest_mixed_layer_angstrom": 0.0, "contact_atoms": 18, "contact_atoms_over_3.6_angstrom_from_the_semiconductors": 12, "structure_from_the_learned_potential": {"lattice_angstrom": [[5.035, 0.0, 0.0], [-2.518, 4.361, 0.0], [-1.391, 1.094, 34.592]], "species": ["Ta", "Pt", "Pt", "Pt", "Pt", "Ta", "C", "C", "C", "C", "C", "C", "C", "C", "C", "C", "C", "C", "C", "C", "C", "C", "C", "C", "C", "C", "C", "C", "C", "C", "C", "C", "C", "C", "C", "C", "C", "C", "C", "C", "C", "C", "C", "C", "C", "C", "C", "C", "C", "C", "C", "C", "C", "C", "C", "C", "C", "C", "C", "C", "C", "C", "C", "C", "C", "C", "C", "C", "C", "C", "C", "C", "C", "C", "C", "C", "C", "C", "C", "C", "C", "C", "C", "C", "C", "C", "Ta", "Pt", "Pt", "Pt", "Pt", "Ta", "Ta", "Pt", "Pt", "Pt", "Ta", "Pt"], "cartesian_positions_angstrom": [[2.105, 0.899, -14.882], [-0.377, 2.232, -14.859], [2.24, 3.814, -14.795], [-0.847, 3.923, -12.667], [1.383, 2.333, -12.637], [4.103, 0.828, -12.36], [-0.032, 4.346, -10.536], [1.269, 2.182, -10.526], [-1.248, 2.163, -10.515], [-0.007, 0.013, -10.507], [2.524, 2.906, -10.059], [1.248, 0.739, -10.031], [0.002, 2.893, -10.035], [3.766, 0.721, -10.028], [1.254, 0.725, -8.469], [2.518, 2.903, -8.477], [-0.004, 2.902, -8.466], [3.764, 0.716, -8.458], [2.512, 1.45, -7.964], [-1.264, 3.632, -7.965], [1.255, 3.626, -7.96], [-0.007, 1.447, -7.963], [2.518, 1.454, -6.418], [-1.261, 3.633, -6.419], [1.258, 3.636, -6.414], [-0.002, 1.453, -6.417], [2.513, -0.001, -5.907], [-1.261, 2.179, -5.904], [-2.52, 4.36, -5.901], [1.258, 2.182, -5.908], [0.006, 4.369, -4.364], [5.041, 0.005, -4.361], [-1.261, 2.186, -4.365], [1.259, 2.181, -4.367], [1.262, 0.732, -3.852], [0.002, 2.91, -3.856], [3.784, 0.732, -3.853], [2.515, 2.911, -3.857], [1.259, 0.727, -2.313], [0.0, 2.907, -2.313], [3.777, 0.727, -2.313], [2.518, 2.907, -2.313], [2.518, 1.454, -1.799], [1.259, 3.634, -1.799], [0.0, 1.454, -1.799], [-1.259, 3.634, -1.799], [2.518, 1.454, -0.257], [1.259, 3.634, -0.257], [0.0, 1.454, -0.257], [-1.259, 3.634, -0.257], [-1.259, 2.18, 0.257], [-2.518, 4.361, 0.257], [1.259, 2.18, 0.257], [0.0, 4.361, 0.257], [-1.259, 2.18, 1.799], [-2.518, 4.361, 1.799], [1.259, 2.18, 1.799], [0.0, 4.361, 1.799], [0.0, 2.907, 2.313], [1.259, 0.727, 2.313], [2.518, 2.907, 2.313], [3.777, 0.727, 2.313], [0.006, 2.907, 3.856], [1.266, 0.722, 3.857], [2.521, 2.906, 3.857], [3.782, 0.726, 3.855], [1.262, 3.637, 4.371], [0.007, 1.451, 4.37], [2.523, 1.452, 4.369], [-1.255, 3.632, 4.371], [0.006, 1.454, 5.914], [1.261, 3.633, 5.914], [2.526, 1.446, 5.914], [-1.255, 3.63, 5.915], [1.272, 2.18, 6.406], [2.516, -0.007, 6.433], [3.78, 2.175, 6.423], [5.036, -0.003, 6.429], [1.276, 2.176, 7.981], [3.792, 2.162, 7.989], [5.038, 0.003, 8.005], [2.512, -0.01, 8.018], [0.014, 2.884, 8.459], [1.256, 0.735, 8.471], [3.767, 0.717, 8.478], [2.556, 2.907, 8.496], [0.93, 2.064, 10.316], [3.647, 0.56, 10.592], [-1.679, 3.334, 10.624], [0.27, 3.437, 12.749], [0.37, 0.657, 12.817], [2.922, 1.997, 12.839], [0.648, 2.011, 15.123], [-1.704, 3.376, 15.115], [3.36, 0.557, 15.102], [0.302, 0.607, 17.436], [2.983, 1.974, 17.426], [0.272, 3.428, 17.446]]}, "structure_relaxed_in_r2scan": {"lattice_angstrom": [[5.035, 0.0, 0.0], [-2.518, 4.361, 0.0], [-1.627, 1.129, 34.556]], "species": ["Ta", "Pt", "Pt", "Pt", "Pt", "Ta", "C", "C", "C", "C", "C", "C", "C", "C", "C", "C", "C", "C", "C", "C", "C", "C", "C", "C", "C", "C", "C", "C", "C", "C", "C", "C", "C", "C", "C", "C", "C", "C", "C", "C", "C", "C", "C", "C", "C", "C", "C", "C", "C", "C", "C", "C", "C", "C", "C", "C", "C", "C", "C", "C", "C", "C", "C", "C", "C", "C", "C", "C", "C", "C", "C", "C", "C", "C", "C", "C", "C", "C", "C", "C", "C", "C", "C", "C", "C", "C", "Ta", "Pt", "Pt", "Pt", "Pt", "Ta", "Ta", "Pt", "Pt", "Pt", "Ta", "Pt"], "cartesian_positions_angstrom": [[2.152, 0.899, -14.859], [-0.338, 2.225, -14.86], [2.286, 3.811, -14.794], [-0.735, 3.906, -12.64], [1.466, 2.326, -12.64], [4.2, 0.848, -12.391], [-0.034, 4.344, -10.535], [1.279, 2.183, -10.532], [-1.251, 2.182, -10.528], [-0.002, 0.018, -10.506], [2.525, 2.916, -10.057], [1.255, 0.737, -10.032], [0.009, 2.895, -10.036], [3.762, 0.726, -10.045], [1.26, 0.722, -8.47], [2.517, 2.9, -8.479], [-0.001, 2.896, -8.472], [3.762, 0.718, -8.464], [2.513, 1.449, -7.963], [-1.263, 3.625, -7.965], [1.255, 3.626, -7.968], [-0.003, 1.444, -7.966], [2.516, 1.452, -6.419], [-1.26, 3.631, -6.418], [1.258, 3.631, -6.42], [-0.005, 1.45, -6.418], [2.517, -0.001, -5.906], [-1.261, 2.176, -5.906], [-2.52, 4.358, -5.91], [1.257, 2.177, -5.912], [0.003, 4.364, -4.363], [5.04, 0.003, -4.367], [-1.257, 2.187, -4.364], [1.258, 2.184, -4.368], [1.262, 0.731, -3.854], [0.002, 2.91, -3.854], [3.78, 0.732, -3.857], [2.517, 2.91, -3.854], [1.259, 0.727, -2.313], [0.0, 2.907, -2.313], [3.777, 0.727, -2.313], [2.518, 2.907, -2.313], [2.518, 1.454, -1.799], [1.259, 3.634, -1.799], [0.0, 1.454, -1.799], [-1.259, 3.634, -1.799], [2.518, 1.454, -0.257], [1.259, 3.634, -0.257], [0.0, 1.454, -0.257], [-1.259, 3.634, -0.257], [-1.259, 2.18, 0.257], [-2.518, 4.361, 0.257], [1.259, 2.18, 0.257], [0.0, 4.361, 0.257], [-1.259, 2.18, 1.799], [-2.518, 4.361, 1.799], [1.259, 2.18, 1.799], [0.0, 4.361, 1.799], [0.0, 2.907, 2.313], [1.259, 0.727, 2.313], [2.518, 2.907, 2.313], [3.777, 0.727, 2.313], [0.003, 2.91, 3.855], [1.262, 0.727, 3.854], [2.516, 2.908, 3.854], [3.777, 0.726, 3.856], [1.26, 3.636, 4.37], [0.003, 1.456, 4.364], [2.519, 1.455, 4.366], [-1.259, 3.633, 4.368], [0.001, 1.455, 5.914], [1.259, 3.642, 5.917], [2.519, 1.45, 5.911], [-1.262, 3.638, 5.916], [1.271, 2.187, 6.409], [2.512, 0.001, 6.428], [3.773, 2.178, 6.416], [5.032, 0.006, 6.425], [1.276, 2.186, 7.99], [3.787, 2.169, 7.978], [5.034, 0.009, 7.987], [2.508, -0.003, 8.004], [0.004, 2.896, 8.451], [1.253, 0.732, 8.477], [3.761, 0.722, 8.474], [2.557, 2.921, 8.482], [0.838, 2.064, 10.337], [3.574, 0.585, 10.584], [-1.779, 3.365, 10.586], [0.245, 3.457, 12.74], [0.348, 0.683, 12.805], [2.898, 2.01, 12.805], [0.533, 2.045, 15.089], [-1.874, 3.372, 15.105], [3.208, 0.581, 15.085], [0.274, 0.666, 17.398], [2.901, 1.991, 17.413], [0.228, 3.456, 17.415]]}}], "run_times": ["structure search with the learned potential PET-MAD (98 atoms): 765 s on 16 vCPUs (AMD EPYC).", "r²SCAN relaxation in our DFT code (98 atoms): 301 s on 16 vCPUs (AMD EPYC).", "r²SCAN single point in our DFT code (98 atoms): 106 s on 16 vCPUs (AMD EPYC)."]}